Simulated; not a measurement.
{"formula": "Nb2RuPdSn2", "space_group": "I-42d", "property": "elastic stiffness", "method": {"name": "r²SCAN, from the stresses under strains of about 1% with the atoms relaxed, at 0 K", "program": "dft", "known_error": "In our tests of r²SCAN on semiconductors and insulators without moments, the bulk modulus was typically 6% from the measured one (167 crystals), and the shear modulus 4%, mostly too high (57)."}, "notes": ["The constants are the independent ones, in Voigt's notation, with x along a and y in the plane of a and b.", "The first three moduli are a polycrystal's, as Hill's means of Reuss's and Voigt's bounds, and they give the sound speeds and the Debye temperature. The hydrostatic bulk modulus is a single crystal's, in the limit of zero pressure. The minimum conductivity is Cahill's estimate of what vibrations alone would carry in the same solid fully disordered, at high temperature, and isn't the crystal's.", "An elastically stable crystal can still have unstable vibrations.", "The values leave out spin–orbit coupling.", "The remaining notes are on the crystal's structure and ground state.", "In an intermetallic compound, boride, carbide or silicide of a transition metal, the gap in r²SCAN can be too wide as well as too narrow."], "values": {"bulk_modulus_GPa": 161, "shear_modulus_GPa": 65.0, "young_modulus_GPa": 172, "poisson_ratio": 0.32, "elastically_stable": true, "elastic_constants_GPa": {"C11": 240, "C12": 121, "C13": 121, "C33": 244, "C44": 69.3, "C66": 67.1}, "density_g_per_cm3": 8.8, "hydrostatic_bulk_modulus_GPa": 161, "bulk_modulus_bounds_GPa": [161, 161], "shear_modulus_bounds_GPa": [64.8, 65.1], "universal_anisotropy_index": 0.02, "bulk_over_shear_modulus": 2.48, "young_moduli_along_x_y_z_GPa": [159, 159, 162], "linear_compressibilities_along_x_y_z_per_TPa": [2.09, 2.09, 2.02], "longitudinal_sound_speed_km_per_s": 5.3, "transverse_sound_speed_km_per_s": 2.72, "mean_sound_speed_km_per_s": 3.04, "debye_temperature_K": 335, "minimum_lattice_thermal_conductivity_W_per_m_K": 0.82}, "structure": {"cell": {"a": 6.203, "c": 12.373}, "sites": [["Nb", "8d", 0.2377, 0.25, 0.125], ["Ru", "4a", 0, 0, 0], ["Pd", "4b", 0, 0, 0.5], ["Sn", "8d", 0.7477, 0.25, 0.125]], "relaxed_in": "r²SCAN", "starting_structure": "a calculated one from the Open Quantum Materials Database"}, "ground_state": {"method": "r²SCAN", "program": "dft", "energy_above_hull_meV_per_atom": 2, "magnetic_order": "none"}, "run_times": {"this_property": ["r²SCAN relaxation in a fixed cell for the elastic constants, 4 runs (12 atoms, 245 k-points, 4 steps): 20 to 41 s each on 16 vCPUs (AMD EPYC), summing to 2.1 min."]}}